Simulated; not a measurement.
{"formula": "VCr3Rh12", "space_group": "P4/mmm", "property": "altermagnetism and spin splitting", "method": {"name": "r²SCAN", "program": "dft", "known_error": "Its classing of a given order agreed with a second analysis for all 137 antiferromagnets in our tests, so it is as sure as the calculated order and structure."}, "notes": ["The remaining notes are on the crystal's structure and ground state.", "r²SCAN puts the magnetic metals Cr, Fe and Co too low in energy beside many of their compounds, so one that has been made can seem unstable, most of all where that element is among its competing phases.", "r²SCAN can give a metal moments that are too large, or that the real one lacks, and can choose the wrong order."], "values": {"is_altermagnet": false, "largest_spin_moment_within_a_sphere_μB": 2.88}, "structure": {"cell": {"a": 3.786, "c": 15.14}, "sites": [["V", "1a", 0, 0, 0], ["Cr", "1b", 0, 0, 0.5], ["Cr", "2g", 0, 0, 0.2511], ["Rh", "1c", 0.5, 0.5, 0], ["Rh", "1d", 0.5, 0.5, 0.5], ["Rh", "2h", 0.5, 0.5, 0.2492], ["Rh", "4i", 0, 0.5, 0.1227], ["Rh", "4i", 0, 0.5, 0.3744]], "relaxed_in": "r²SCAN", "starting_structure": "a calculated one from the Alexandria database"}, "ground_state": {"method": "r²SCAN", "program": "dft", "energy_above_hull_meV_per_atom": 8, "magnetic_order": "antiferromagnetic"}, "notes_on_the_results": {"notes": ["In the calculated order, spins are opposed in all of the Cr1–Cr2 pairs at 3.77 Å and in all of the Cr1–Cr1 pairs at 3.79 Å. An element's sites are numbered as they come in the structure. The real crystal's pattern can be another.", "It isn't an altermagnet, since a translation takes one spin's atoms to the other's, which makes the two spins' bands the same at every k-point. None of the orders that were searched is one."]}}